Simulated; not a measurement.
{"formula": "La12Ru6In", "space_group": "Im-3", "property": "plasma frequency and Fermi velocity", "method": {"name": "r²SCAN", "program": "The DFT code and BoltzTraP2 26.3.1", "known_error": "In our tests on 28 metals, its plasma frequencies missed the measured ones by 13% in the median and were mostly too high, most of all in the magnets Fe and FeSn, at 1.7 and 2.6 times the measured."}, "notes": ["BoltzTraP2 interpolated the bands from 1269 irreducible k-points. The sums over the Fermi surface are at 300 K, without spin–orbit coupling. The plasma frequency is Drude's, unscreened. All electrons are taken to have one mean free path λ, which isn't calculated. Correlations that make electrons heavier are left out."], "values": {"plasma_frequency_eV": 2.05, "rms_fermi_velocity_1e5_m_per_s": 2.16, "resistivity_times_mean_free_path_1e-16_ohm_m2": 28.5}, "structure": {"cell": {"a": 10.328}, "sites": [["La", "24g", 0, 0.1967, 0.3127], ["Ru", "12e", 0.1342, 0, 0.5], ["In", "2a", 0, 0, 0]], "relaxed_in": "r²SCAN", "starting_structure": "a calculated one from the Alexandria database"}, "ground_state": {"method": "r²SCAN", "program": "dft", "energy_above_hull_meV_per_atom": 73, "magnetic_order": "none"}, "notes_on_the_results": {"notes": ["On their own k-mesh, these sums have 1.00 states per eV and atom at the Fermi level."]}, "run_times": {"this_property": ["r²SCAN single point with band energies, 12 runs (19 atoms, 5×5×5 k-mesh): from 15 s (bands at 76 k-points) to 2.5 min (bands at 634 k-points) on 16 vCPUs, summing to 11 min.", "BoltzTraP2, band interpolation and Boltzmann transport, 6 runs (19 atoms, 11 bands): from 3 s (18 irreducible k-points) to 20 s (1,269 irreducible k-points) on 4 vCPUs (Intel Xeon), summing to 40 s.", "Together these used 3.0 vCPU-hours."]}}